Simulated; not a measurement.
{"formula": "BaSnO3", "space_group": "R-3", "property": "Mössbauer parameters", "of": {"nucleus": "119Sn"}, "method": {"name": "r²SCAN", "program": "dft", "known_error": "In our tests its isomer shifts missed 27 measured ones by 0.12 mm/s on average, and its splittings were typically a quarter off, and too large for tin(II)."}, "notes": ["The parameters are for atoms at rest. Velocities are for the γ ray of 23.87 keV. The splitting has the sign of eQVzz, for the excited level's tabulated quadrupole moment Q of −132 mb (Stone, IAEA, INDC(NDS)-0833, 2021).", "The isomer shift is against CaSnO₃ or SnO₂, from the density at the nucleus by a straight line that is fitted to the measured shifts of 27 sites. How well it ranks similar crystals hasn't been tested.", "Spin–orbit coupling is left out, which can move the gradients at and beside Sn. In our tests it moved some heavy elements' by next to nothing, and Bi's in Bi₂Se₃ by over half.", "The remaining notes are on the crystal's structure and ground state.", "The gap in r²SCAN is typically 20 to 30% too narrow, by our tests."], "structure": {"cell": {"a": 5.69, "c": 17.312}, "sites": [["Ba", "6c", 0, 0, 0.1284], ["Sn", "6c", 0, 0, 0.3389], ["O", "18f", 0.0095, 0.4166, 0.9306]], "relaxed_in": "r²SCAN", "starting_structure": "a calculated one from the Open Quantum Materials Database"}, "values": {"sites": {"Sn": {"isomer_shift_mm_per_s": 0.22, "quadrupole_splitting_mm_per_s": -0.05, "Vzz_1e21_V_per_m2": 0.58, "asymmetry": 0, "Vzz_axis": "along c"}}}, "ground_state": {"method": "r²SCAN", "program": "dft", "energy_above_hull_meV_per_atom": 113, "magnetic_order": "none"}, "notes_on_the_results": {"notes": ["By Löwdin's projections, Sn's valence shell holds 0.83 s and 1.49 p electrons, of which the p orbital along the axis of Vzz holds 0.49 electrons, and the two across it 0.50 each on average. These counts move charge from anions to cations, so they compare only between sites with like neighbours, and to about 0.03 electron. In our tests an imbalance of under 0.2 electron followed the gradient poorly. In a few test crystals an s electron was worth about +3.6 mm/s of shift, and a p electron −0.4.", "The remaining notes are on the crystal's structure and ground state.", "The crystal lies 113 meV per atom above another structure of this formula, a measured one (COD 1538370) in space group Pm-3m."]}, "run_times": {"this_property": ["r²SCAN single point with electric field gradients (10 atoms, 245 k-points): 8 s on 4 vCPUs (AMD EPYC).", "r²SCAN single point (10 atoms, 245 k-points): 11 s on 4 vCPUs (AMD EPYC).", "Together these used 76 vCPU-seconds."]}}